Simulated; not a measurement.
{"material": "amorphous SiO₂/largely crystalline HfO₂ with an oxide layer of 75% Pr and 25% Sr", "family": "dipole layers between amorphous silica and largely crystalline hafnia", "design": {"dopant": "Sr", "codopant": "Pr", "share": 75}, "added_cations_1e14_per_cm2": {"Pr": 5.44, "Sr": 1.81}, "method": "Learned potentials made this structure. NEP89 quenched the two films, and PET-MAD relaxed them, and then, with every mass set to 25 u, melted the middle of the stack at 5000 K, held it at 3200 K for 4.5 ps, cooled it to 1400 K in 9 ps and then to 100 K, and relaxed it. r²SCAN in our DFT code at 500 eV (PAW, Γ point, dipole correction) then relaxed it for up to 12 steps, towards 0.12 eV/Å. Atoms tagged 0 stayed where the potentials put them, and those tagged 2 moved as one body. The undoped stacks' and crystalline oxides' values were calculated beforehand in our DFT code, with the same PAW files. A threshold shift is the vacuum step of a blank, which is the same stack with a layer of HfO₂, less this stack's. The learned potential is poor for open 4f shells, so it melted La in place of Pr, and only the DFT relaxation tells the two apart. There Pr is trivalent, with its 4f electrons held in the core, so their levels are left out of the gap.", "check_against_measurements": "This method missed its check: for six elements, differences between mean shifts were 0.32 V off, where 0.25 was allowed and predicting no change gives 0.44. That supports a large change's direction, and not its size. The other quantities are unchecked. No measured shift was compared for Pr. Measured with Sr alone, in other stacks: the most negative of five caps of unknown dose (Kirsch et al., Applied Physics Letters, 2008), whose shifts were 0.25 to 0.6 V in size (Sivasubramani et al., VLSI Symposium 2007).", "limits": "There is no silicon channel, gate metal or fixed charge, and the layer was put at the interface by hand. The potentials have no explicit long-range electrostatics. PET-MAD's energies favour large dipoles more than r²SCAN's do, so it probably exaggerates differences between layers. The slab's free faces can set its gap. The melt's height is fixed by an assumed volume for each oxide, which the added thickness mostly repeats.", "note": "This is one small glass. Its step scatters from glass to glass by 0.6 to 1.2 V, depending on the layer, so only the mean of many is a prediction. A state's shares are as our DFT code divides it among the atoms, and another division would give other shares.", "caution": "Some of these results are doubtful; see the notes after them.", "zero_of_the_shifts": "The blank only adds HfO₂ to HfO₂, which should shift nothing, yet its vacuum step lies 0.26 ± 0.05 V from that of the stack with no layer, for an unknown cause. So the zero of these shifts is unsure by about that much, and those from the blank were mostly more negative than the measured ones.", "threshold_shift_of_all_cells_V": {"mean": -0.801, "standard_error": 0.067, "cells": 128, "mean_from_the_stack_with_no_layer": -0.536}, "r2SCAN": {"vacuum_step_hafnia_less_silica_eV": -0.441, "slab_gap_eV": 3.544, "highest_filled_state_shares": {"O": 0.95, "Si": 0.0, "Hf": 0.05, "Pr": 0.0, "Sr": 0.0}, "lowest_empty_state_shares": {"O": 0.49, "Si": 0.03, "Hf": 0.09, "Pr": 0.3, "Sr": 0.09}, "threshold_shift_V": -1.13, "largest_force_left_eV_per_angstrom": 0.101, "dopants": {"Pr": {"effective_coordination_number": 5.25, "oxygen_bond_angstrom": 2.4, "share_of_its_oxygens_on_Si": 0.48, "share_of_its_oxygens_on_Hf": 0.52}, "Sr": {"effective_coordination_number": 5.5, "oxygen_bond_angstrom": 2.556, "share_of_its_oxygens_on_Si": 0.67, "share_of_its_oxygens_on_Hf": 0.33}}, "Si_O_Si_bridges": 42, "oxygens_on_one_Si": 12, "O_O_bonds": 0}, "structure_from_the_learned_potentials": {"cell_angstrom": [10.5, 10.5, 29.0], "elements": "O Si Si O O Si Si O O Si O O O O O O Si Si O O O O O Si O O O O O Si O O Si Si Si O O O O O Si O Si O O Si O Si O O O O O O Si Si Si O Si O Si O O O O O Si Si Si O O O O O O O Hf O O Hf Hf O Hf O Hf O O Hf O O O Hf O O Hf O Hf O O Hf O O O O Hf O O O Hf Hf O O O Hf O Hf O Hf O O O Hf O Hf O Hf O O O Hf O O Hf O O Hf O Hf O O O Hf O O O Pr O O O Pr Pr O Sr O O Pr Pr Sr O O O O Pr", "tags": "0111011010010010000011001111000001011000110100110100011000110100110110001221211212112121121222211112112222122112222121112112211212111221221121221111111111111111111", "positions_angstrom": [[3.617, 1.126, 7.169], [1.541, 2.132, 10.475], [8.353, 1.072, 11.837], [8.407, 0.951, 10.213], [2.63, 7.328, 5.342], [5.855, 10.147, 12.166], [5.961, 2.49, 11.459], [6.095, 4.151, 5.579], [5.162, 9.797, 13.589], [1.507, 3.139, 5.965], [9.418, 0.23, 5.796], [2.006, 8.244, 9.805], [2.141, 4.634, 5.726], [0.182, 6.115, 5.788], [6.115, 2.901, 9.925], [10.441, 2.784, 5.633], [6.279, 2.517, 5.77], [1.749, 6.162, 6.118], [7.219, 9.412, 6.648], [8.988, 1.961, 7.719], [5.031, 3.692, 12.039], [0.499, 9.547, 11.483], [2.459, 2.173, 5.068], [8.832, 9.543, 6.749], [4.274, 3.152, 14.708], [5.649, 8.988, 11.085], [8.782, 5.237, 10.9], [1.939, 7.24, 12.218], [9.32, 8.074, 6.353], [2.61, 7.685, 8.438], [4.846, 8.746, 6.109], [6.202, 2.205, 7.368], [6.778, 5.261, 6.57], [0.701, 0.244, 12.595], [9.443, 6.507, 6.724], [0.298, 1.481, 9.616], [7.453, 2.445, 12.133], [1.699, 2.822, 7.56], [9.465, 6.393, 8.356], [7.808, 2.2, 5.318], [1.104, 8.098, 11.138], [5.625, 6.453, 10.828], [3.26, 8.761, 5.886], [7.839, 7.561, 10.26], [5.09, 1.649, 5.053], [9.194, 1.832, 6.094], [2.876, 1.652, 9.656], [6.035, 8.776, 14.638], [9.324, 9.931, 8.247], [10.381, 7.112, 10.726], [3.969, 6.852, 8.752], [2.619, 8.9, 7.363], [6.53, 4.688, 8.07], [1.306, 10.097, 13.896], [4.43, 4.197, 13.526], [3.077, 2.262, 8.196], [6.088, 8.315, 7.015], [6.265, 6.781, 6.525], [9.085, 6.508, 9.948], [1.633, 3.746, 10.598], [3.602, 1.123, 5.538], [4.067, 6.12, 20.151], [8.343, 5.433, 6.225], [1.749, 6.509, 7.726], [9.739, 1.048, 12.635], [1.622, 1.444, 11.944], [5.746, 3.326, 8.447], [9.422, 0.945, 8.94], [6.212, 7.815, 10.118], [5.972, 8.356, 8.648], [3.092, 10.142, 5.035], [4.138, 3.494, 8.296], [9.345, 4.518, 17.987], [0.192, 7.916, 21.941], [0.241, 9.668, 23.896], [3.73, 8.142, 18.692], [1.607, 9.666, 22.421], [1.343, 9.595, 20.265], [6.346, 7.426, 18.132], [6.856, 2.659, 22.44], [10.392, 7.938, 19.792], [5.444, 0.914, 21.951], [7.835, 2.635, 18.399], [1.525, 4.345, 18.309], [9.447, 4.41, 23.532], [7.064, 7.906, 13.746], [8.3, 9.664, 23.961], [0.062, 4.4, 19.812], [5.575, 5.265, 13.97], [7.967, 4.409, 22.153], [6.63, 2.678, 20.267], [6.856, 6.16, 22.439], [3.042, 9.664, 23.955], [8.301, 6.163, 23.961], [1.606, 2.665, 22.418], [6.185, 9.658, 20.112], [5.303, 7.752, 19.851], [2.836, 2.398, 16.775], [7.892, 2.876, 16.316], [6.859, 9.661, 22.435], [2.866, 9.764, 16.402], [9.342, 6.078, 20.071], [5.486, 2.659, 23.912], [5.44, 4.409, 21.953], [1.606, 6.166, 22.421], [2.722, 7.916, 22.137], [9.061, 7.755, 18.167], [7.97, 7.911, 22.148], [9.446, 7.912, 23.531], [5.246, 4.472, 19.779], [4.122, 4.837, 18.037], [5.441, 7.905, 21.952], [8.3, 2.659, 23.965], [9.448, 0.913, 23.53], [5.486, 6.158, 23.912], [2.326, 9.615, 18.301], [0.19, 4.415, 21.94], [5.334, 1.075, 19.849], [6.299, 1.26, 18.1], [9.264, 9.626, 19.98], [0.243, 2.665, 23.897], [2.518, 2.409, 18.688], [4.098, 2.797, 19.909], [4.189, 4.413, 23.533], [5.485, 9.662, 23.902], [2.641, 6.252, 18.58], [1.364, 6.156, 20.24], [2.724, 0.914, 22.135], [9.292, 2.772, 19.908], [4.189, 7.912, 23.533], [1.217, 7.861, 18.215], [3.701, 0.546, 18.844], [10.266, 0.87, 19.817], [2.72, 4.418, 22.137], [0.242, 6.163, 23.898], [7.963, 6.145, 18.582], [0.195, 0.919, 21.939], [4.19, 0.912, 23.532], [8.983, 0.995, 18.176], [1.28, 2.666, 20.328], [7.973, 0.912, 22.145], [8.963, 4.43, 16.045], [3.043, 2.665, 23.948], [3.043, 6.166, 23.953], [6.686, 4.463, 18.315], [2.152, 4.172, 15.701], [7.78, 5.943, 16.211], [2.731, 6.315, 16.375], [6.658, 6.161, 20.304], [3.498, 5.495, 10.541], [2.558, 8.288, 14.823], [5.241, 1.064, 11.65], [4.688, 1.039, 16.023], [10.433, 4.514, 14.693], [6.592, 9.733, 15.791], [7.178, 6.059, 12.562], [5.402, 5.873, 16.354], [0.511, 4.976, 12.345], [1.157, 0.879, 18.359], [7.445, 10.356, 12.379], [4.834, 7.827, 15.181], [3.004, 4.862, 13.151], [7.712, 9.618, 17.882]]}, "structure_after_r2SCAN": {"cell_angstrom": [10.5, 10.5, 29.0], "elements": "O Si Si O O Si Si O O Si O O O O O O Si Si O O O O O Si O O O O O Si O O Si Si Si O O O O O Si O Si O O Si O Si O O O O O O Si Si Si O Si O Si O O O O O Si Si Si O O O O O O O Hf O O Hf Hf O Hf O Hf O O Hf O O O Hf O O Hf O Hf O O Hf O O O O Hf O O O Hf Hf O O O Hf O Hf O Hf O O O Hf O Hf O Hf O O O Hf O O Hf O O Hf O Hf O O O Hf O O O Pr O O O Pr Pr O Sr O O Pr Pr Sr O O O O Pr", "tags": "0111011010010010000011001111000001011000110100110100011000110100110110001221211212112121121222211112112222122112222121112112211212111221221121221111111111111111111", "positions_angstrom": [[3.617, 1.126, 7.169], [1.523, 2.061, 10.466], [8.255, 0.988, 11.814], [8.378, 0.975, 10.192], [2.63, 7.328, 5.342], [5.773, 9.994, 12.065], [5.837, 2.348, 11.386], [6.095, 4.151, 5.579], [5.075, 9.692, 13.496], [1.507, 3.139, 5.965], [9.418, 0.23, 5.796], [1.911, 8.23, 9.76], [2.141, 4.634, 5.726], [0.182, 6.115, 5.788], [6.136, 2.849, 9.899], [10.441, 2.784, 5.633], [6.279, 2.517, 5.77], [1.749, 6.162, 6.118], [7.219, 9.412, 6.648], [8.988, 1.961, 7.719], [4.773, 3.464, 11.908], [0.381, 9.491, 11.416], [2.459, 2.173, 5.068], [8.832, 9.543, 6.749], [3.999, 2.966, 14.572], [5.489, 8.788, 11.057], [8.742, 5.124, 10.853], [1.882, 7.18, 12.128], [9.32, 8.074, 6.353], [2.61, 7.685, 8.438], [4.846, 8.746, 6.109], [6.202, 2.205, 7.368], [6.778, 5.261, 6.57], [0.598, 0.151, 12.563], [9.443, 6.507, 6.724], [0.301, 1.421, 9.583], [7.291, 2.318, 12.154], [1.699, 2.822, 7.56], [9.465, 6.393, 8.356], [7.808, 2.2, 5.318], [1.009, 8.055, 11.082], [5.557, 6.258, 10.785], [3.26, 8.761, 5.886], [7.73, 7.417, 10.244], [5.09, 1.649, 5.053], [9.194, 1.832, 6.094], [2.873, 1.627, 9.647], [5.858, 8.541, 14.476], [9.324, 9.931, 8.247], [10.292, 7.044, 10.731], [3.969, 6.852, 8.752], [2.619, 8.9, 7.363], [6.53, 4.688, 8.07], [1.18, 9.943, 13.836], [4.249, 4.007, 13.403], [3.077, 2.262, 8.196], [6.088, 8.315, 7.015], [6.265, 6.781, 6.525], [9.014, 6.428, 9.935], [1.589, 3.677, 10.584], [3.602, 1.123, 5.538], [3.773, 5.761, 19.951], [8.343, 5.433, 6.225], [1.749, 6.509, 7.726], [9.64, 0.971, 12.621], [1.543, 1.348, 11.924], [5.746, 3.326, 8.447], [9.402, 0.938, 8.937], [6.096, 7.65, 10.077], [5.972, 8.356, 8.648], [3.092, 10.142, 5.035], [4.138, 3.494, 8.296], [9.074, 4.22, 17.786], [-0.124, 7.57, 21.735], [-0.076, 9.321, 23.69], [3.42, 7.814, 18.556], [1.29, 9.32, 22.215], [1.027, 9.249, 20.061], [6.045, 7.073, 17.924], [6.539, 2.313, 22.234], [10.102, 7.6, 19.594], [5.128, 0.568, 21.745], [7.537, 2.281, 18.172], [1.255, 4.005, 18.081], [9.131, 4.064, 23.326], [6.958, 7.783, 13.575], [7.983, 9.317, 23.755], [-0.227, 4.059, 19.598], [5.488, 4.957, 13.834], [7.65, 4.063, 21.947], [6.327, 2.351, 20.057], [6.539, 5.814, 22.233], [2.726, 9.318, 23.75], [7.985, 5.817, 23.755], [1.29, 2.319, 22.213], [5.894, 9.312, 19.889], [5.005, 7.402, 19.66], [2.61, 2.021, 16.612], [7.652, 2.545, 16.11], [6.542, 9.315, 22.229], [2.714, 9.437, 16.263], [9.046, 5.73, 19.892], [5.169, 2.313, 23.706], [5.123, 4.062, 21.747], [1.289, 5.82, 22.215], [2.405, 7.57, 21.931], [8.766, 7.415, 17.981], [7.653, 7.565, 21.942], [9.129, 7.566, 23.325], [4.965, 4.131, 19.554], [3.843, 4.537, 17.798], [5.125, 7.559, 21.747], [7.984, 2.313, 23.759], [9.131, 0.566, 23.324], [5.17, 5.811, 23.706], [2.029, 9.276, 18.097], [-0.127, 4.068, 21.734], [5.023, 0.748, 19.658], [5.979, 0.927, 17.902], [8.958, 9.284, 19.802], [-0.074, 2.319, 23.691], [2.22, 2.027, 18.498], [3.807, 2.479, 19.677], [3.872, 4.067, 23.328], [5.168, 9.315, 23.696], [2.362, 5.936, 18.397], [1.067, 5.816, 20.029], [2.407, 0.567, 21.929], [8.986, 2.45, 19.684], [3.872, 7.566, 23.328], [0.925, 7.523, 18.003], [3.353, 0.186, 18.771], [9.962, 0.531, 19.611], [2.403, 4.072, 21.931], [-0.075, 5.817, 23.692], [7.697, 5.8, 18.397], [-0.122, 0.573, 21.733], [3.873, 0.566, 23.326], [8.678, 0.647, 17.987], [0.965, 2.318, 20.116], [7.656, 0.566, 21.939], [8.729, 4.096, 15.848], [2.726, 2.318, 23.742], [2.726, 5.82, 23.747], [6.402, 4.138, 18.074], [1.952, 3.88, 15.603], [7.541, 5.6, 15.922], [2.515, 6.064, 16.17], [6.365, 5.816, 20.096], [3.36, 5.469, 10.606], [2.372, 7.973, 14.652], [5.165, 0.891, 11.487], [4.467, 0.751, 15.805], [10.279, 4.234, 14.57], [6.347, 9.395, 15.725], [7.1, 5.874, 12.523], [5.165, 5.615, 16.188], [0.362, 4.85, 12.292], [0.843, 0.518, 18.14], [7.368, 10.213, 12.242], [4.642, 7.531, 14.848], [2.885, 4.809, 13.049], [7.38, 9.274, 17.807]]}, "notes_on_the_results": {"known_limit": "Where our DFT code holds a lanthanide's 4f shell in the core, it uses pslibrary's PAW files with an added f projector. That projector was set by agreement with VASP, so a repeat in VASP isn't wholly independent. "}, "run_times": ["melt and quench of 2 cells with the learned potential PET-MAD, 64 runs (163 atoms): 2,326 to 5,967 s each on 4 vCPUs (AMD EPYC, Intel Xeon).", "r²SCAN relaxation in our DFT code, 128 runs (163 atoms): 181 to 1,067 s each on 16 vCPUs (AMD EPYC, Intel Xeon).", "HSE06 single point in our DFT code, 4 runs (163 atoms): 485 to 1,467 s each on 16 vCPUs (AMD EPYC, Intel Xeon)."]}